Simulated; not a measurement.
{"formula": "Ca2Al2SiO7", "space_group": "P2_1", "property": "surface energy and band edges", "of": {"face": "(1 0 -1)", "termination": "O, with AlO at 0.37 Å beneath it as cut"}, "method": {"name": "r²SCAN on a slab, with HSE06 for the band edges that are marked so", "program": "dft", "known_error": "In our tests on ten faces, ionisation energies were on average 0.4 eV off in HSE06 and 0.8 in r²SCAN, and up to 1.1 and 1.7 too low (MgO), and seven faces' affinities 0.3 and 0.4 eV off on average, and up to 0.9 and 1.2; the surface energy is untested."}, "notes": ["The band edges are the crystal's own, and leave out the face's states in the gap.", "The cut isn't flat, but goes round some atoms.", "The cut breaks 17.1 Ca–O (2.41 to 2.82 Å) and 2.8 Al–O (1.75 Å) bonds per nm², besides 2.8 Ca–O (3.10 Å) contacts, for the two new faces together.", "The slab is bare and stoichiometric. A learned potential (PET-OMat) chose its cut and starting positions, from which r²SCAN relaxed it, with its middle held. A reconstruction may have been missed.", "The remaining notes are on the crystal's structure and ground state.", "The gap in r²SCAN is typically 20 to 30% too narrow, by our tests."], "caution": "The crystal's structure or ground state is in some doubt; see the notes after the results.", "structure": {"cell": {"a": 5.044, "b": 7.674, "c": 7.698, "beta": 90.76}, "sites": [["Ca", "2a", 0.0042, 0, 0.3974], ["Ca", "2a", 0.0213, 0.32, 0.0721], ["Al", "2a", 0.4626, 0.5251, 0.8938], ["Al", "2a", 0.4982, 0.6662, 0.256], ["Si", "2a", 0.4472, 0.8114, 0.6068], ["O", "2a", 0.1978, 0.0247, 0.1119], ["O", "2a", 0.236, 0.3097, 0.3968], ["O", "2a", 0.2996, 0.7491, 0.425], ["O", "2a", 0.3023, 0.3338, 0.8216], ["O", "2a", 0.3077, 0.5741, 0.0902], ["O", "2a", 0.3105, 0.0008, 0.6441], ["O", "2a", 0.3204, 0.6832, 0.7535]], "relaxed_in": "r²SCAN", "starting_structure": "a calculated one from the Alexandria database", "slab": {"atoms": 120, "thickness_A": 21.2, "surface_cell": {"a": 7.67, "b": 9.15, "gamma": 90.0}}}, "values": {"surface_energy_J_per_m2": 1.23, "ionisation_energy_eV": 6.96, "electron_affinity_eV": 1.85, "ionisation_energy_hse06_eV": 7.73, "electron_affinity_hse06_eV": 1.61, "gap_at_face_eV": 4.23, "filled_surface_states_above_valence_top_eV": 0.88, "tensile_surface_stress_averaged_over_directions_N_per_m": 0.3, "outer_atoms_move_out_from_slab_middle_A": {"O": 0.26}}, "ground_state": {"method": "r²SCAN", "program": "dft", "energy_above_hull_meV_per_atom": 0, "magnetic_order": "none"}, "notes_on_the_results": {"notes": ["The remaining notes are on the crystal's structure and ground state.", "Learned potentials relaxed some other structures of this formula and put them higher, and DFT didn't calculate them, so one may still be lower."]}, "run_times": {"this_property": ["The learned potential PET-OMat, first guess at the structure, which DFT may not use (24 atoms): 11 s on 4 vCPUs (AMD EPYC).", "The learned potential PET-OMat, screening and relaxations of candidate slabs, 3 runs (at most 128 atoms): from 3.0 min (1 face) to 14 min (13 faces) on 16 vCPUs (AMD EPYC), summing to 23 min.", "r²SCAN relaxation in a fixed cell, 8 runs (cell with vacuum): from 30 s (48 atoms, 12 k-points, 6 steps) to 2.4 min (72 atoms, 12 k-points, 12 steps) on 16 vCPUs, summing to 8.8 min.", "r²SCAN single point, 10 runs (cell with vacuum): from 17 s (72 atoms, 4 k-points) to 55 s (120 atoms, 9 k-points) on 16 vCPUs (Intel Xeon), summing to 6.0 min.", "r²SCAN single point, 5 runs: from 29 s (24 atoms, 45 k-points) to 67 s (48 atoms, 6 k-points, cell with vacuum) on 4 vCPUs (Intel Xeon), summing to 3.9 min.", "r²SCAN single point with band energies, 4 runs (cell with vacuum): from 90 s (72 atoms, 12 k-points, bands at 22 k-points) to 3.0 min (96 atoms, 9 k-points, bands at 16 k-points) on 16 vCPUs (Intel Xeon), summing to 8.5 min.", "r²SCAN single point with band energies, 2 runs (24 atoms, bands at 1 k-point): 18 s (16 k-points) and 31 s (36 k-points) on 4 vCPUs (Intel Xeon).", "HSE06 single point (24 atoms, 16 k-points): 18 s on 16 vCPUs (AMD EPYC).", "HSE06 single point, 4 runs (cell with vacuum): from 95 s to 1.9 min (both of those: 72 atoms, 4 k-points) on 16 vCPUs (Intel Xeon), summing to 6.8 min.", "Together these used 14 vCPU-hours.", "These runs were for 4 cuts of its faces together."]}}